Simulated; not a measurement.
{"formula": "CuNbN2", "space_group": "R-3m", "property": "Seebeck coefficient against doping and temperature", "of": {"carriers": "electrons"}, "method": {"name": "Boltzmann equation at a constant relaxation time, on HSE06's bands with spin–orbit coupling, as our own script fitted them to its levels and r²SCAN's", "program": "The DFT code and BoltzTraP2 26.3.1", "known_error": "In our tests on 16 doped crystals with gaps under 1 eV in r²SCAN, it missed 66 measured coefficients by 20 μV/K in the median, and nine in ten by under 70."}, "notes": ["BoltzTraP2 interpolated the bands from 264 k-points that symmetry leaves distinct, and misses further points near the edges by about 1 meV.", "Each mass is that of one parabolic band with as many electrons and the same conductivity or Seebeck coefficient.", "The values without an axis are for grains of all orientations side by side.", "While one sign of carrier conducts, the coefficient depends on how the relaxation time changes with energy, and not on its length. The second set of values has scattering in proportion to the density of states, which in doped crystals missed measurements by more, nearly always falling short, and sometimes had the wrong sign.", "Doping only moves the Fermi level in the static crystal's bands, which is crude at 10²¹ per cm³. Phonon drag and polarons are left out, and whether the crystal can be so doped or so heated isn't calculated."], "caution": "Some of these results are doubtful; see the notes after them.", "structure": {"cell": {"a": 3.145, "c": 17.35}, "sites": [["Cu", "3a", 0, 0, 0], ["Nb", "3b", 0, 0, 0.5], ["N", "6c", 0, 0, 0.1058]], "relaxed_in": "r²SCAN", "starting_structure": "a calculated one from the Materials Cloud three-dimensional crystals database, as copied in the data set Massive Atomic Diversity"}, "values": {"net_doping_per_cm3": [1e+18, 1e+19, 1e+20, 1e+21], "seebeck_coefficient_microvolt_per_K": {"300 K": [-500, -304, -133, -49], "600 K": [-609, -412, -226, -95], "900 K": [-670, -484, -292, -137]}, "seebeck_coefficient_with_scattering_by_density_of_states_microvolt_per_K": {"300 K": [-439, -246, -81, -20], "600 K": [-533, -336, -151, -37], "900 K": [-558, -395, -205, -60]}, "seebeck_coefficient_by_axis_microvolt_per_K": {"a": {"300 K": [-500, -305, -134, -49], "600 K": [-609, -412, -226, -96], "900 K": [-670, -485, -294, -141]}, "c": {"300 K": [-499, -304, -133, -50], "600 K": [-608, -412, -226, -92], "900 K": [-668, -480, -288, -129]}}, "conductivity_over_relaxation_time_1e18_per_ohm_m_s": {"300 K": [0.071, 0.7, 6.6, 51], "600 K": [0.063, 0.62, 6.0, 49], "900 K": [0.056, 0.56, 5.4, 47]}, "conductivity_over_relaxation_time_by_axis_1e18_per_ohm_m_s": {"a": {"300 K": [0.076, 0.75, 7.1, 55], "600 K": [0.067, 0.67, 6.5, 53], "900 K": [0.061, 0.6, 5.9, 51]}, "c": {"300 K": [0.061, 0.6, 5.6, 44], "600 K": [0.053, 0.53, 5.1, 42], "900 K": [0.048, 0.47, 4.6, 39]}}, "undoped_seebeck_coefficient_microvolt_per_K": {"600 K": 63, "900 K": -7}, "undoped_seebeck_coefficient_with_scattering_by_density_of_states_microvolt_per_K": {"600 K": 690, "900 K": 383}, "undoped_seebeck_coefficient_by_axis_microvolt_per_K": {"a": {"600 K": 131, "900 K": 16}, "c": {"600 K": -160, "900 K": -73}}, "undoped_conductivity_over_relaxation_time_1e18_per_ohm_m_s": {"600 K": 0.00011, "900 K": 0.009}, "undoped_conductivity_over_relaxation_time_by_axis_1e18_per_ohm_m_s": {"a": {"600 K": 0.00013, "900 K": 0.01}, "c": {"600 K": 7.7e-05, "900 K": 0.0069}}, "undoped_carriers_of_each_sign_per_cm3": {"600 K": 800000000000000.0, "900 K": 8e+16}, "fermi_level_above_the_conduction_band_bottom_eV": {"300 K": [-0.08, -0.02, 0.06, 0.25], "600 K": [-0.23, -0.11, 0.02, 0.24], "900 K": [-0.41, -0.23, -0.04, 0.21]}, "conductivity_mass_in_electron_masses": {"300 K": [0.4, 0.4, 0.43, 0.55], "600 K": [0.45, 0.45, 0.47, 0.57], "900 K": [0.51, 0.51, 0.52, 0.6]}, "seebeck_mass_in_electron_masses": {"300 K": [1.0, 1.1, 1.1, 1.7], "600 K": [1.2, 1.2, 1.3, 1.7], "900 K": [1.4, 1.4, 1.5, 1.8]}, "highest_power_factor_over_relaxation_time_1e10_W_per_m_K2_s": {"300 K": 13, "600 K": 45, "900 K": 88}, "doping_at_that_power_factor_per_cm3": {"300 K": 7e+20, "600 K": 1e+21, "900 K": 1e+21}, "seebeck_coefficient_at_that_power_factor_microvolt_per_K": {"300 K": -60, "600 K": -95, "900 K": -137}, "with_a_coefficient_of_at_least_100_microvolt_per_K": {"highest_power_factor_over_relaxation_time_1e10_W_per_m_K2_s": {"300 K": 12, "600 K": 45}, "doping_at_that_power_factor_per_cm3": {"300 K": 2e+20, "600 K": 9e+20}, "seebeck_coefficient_at_that_power_factor_microvolt_per_K": {"300 K": -101, "600 K": -102}}, "gap_of_these_bands_eV": 1.12}, "ground_state": {"method": "r²SCAN", "program": "dft", "energy_above_hull_meV_per_atom": 137, "magnetic_order": "none"}, "notes_on_the_results": {"notes": ["The bands are r²SCAN's, corrected by a fit to HSE06's own levels at 73 k-points. Near the edges the fit misses a point that is left out of it by about 4 meV, on average.", "The bands have a gap of 1.12 eV, against a gap of 0.42 eV in r²SCAN with spin–orbit coupling.", "Within 0.3 eV of their bottom, the conduction bands have minima at the zone-boundary point k = (0.5, 0, 0.5) (3 valleys). Here k is in the reciprocal axes of the conventional cell. Valleys with a barrier of under 15 meV between them count as one.", "The undoped crystal's own electrons and holes change the coefficient by 10 μV/K or more up to 10¹⁸ per cm³ at 900 K, and the second set's often at heavier doping and lower temperature too. Those values hang on the gap, and on giving electrons and holes the same relaxation time.", "The undoped values hang on the gap, and the coefficient above all on the assumption that electrons and holes have the same relaxation time. At 900 K the two sets disagree even in its sign, so the bands alone don't settle it. At 600 and 900 K they hold only for a perfect crystal, since a real one's defects can outnumber so few carriers. At 600 K the coefficient can be tens of μV/K off, since the sums count no state over 18 kT from the Fermi level. At 300 K the gap is too wide for the sums to give them.", "The highest power factor is sought among the dopings of 10¹⁷ to 10²¹ per cm³ that give the coefficient the carriers' own sign, and leave the Fermi level within 0.5 eV of the gap. At 600 and 900 K it is still rising at one of those limits. At 300 and 600 K its coefficient is under 100 μV/K in size, so the carriers' own conduction of heat would leave a poor thermoelectric.", "The remaining notes are on the crystal's structure and ground state.", "In r²SCAN, a gap as narrow as this crystal's is often half the real one, or less."]}, "run_times": {"this_property": ["r²SCAN+SOC single point with band energies, 6 runs (4 atoms, 400 k-points): from 8 s (bands at 28 k-points) to 36 s (bands at 98 k-points) on 4 vCPUs, summing to 84 s.", "Gaussian-process model of a hybrid's correction to the bands, 3 runs: 1 s each on 4 vCPUs (Intel Xeon), summing to 3 s.", "HSE06+SOC single point with band energies, 2 runs (4 atoms, 196 k-points, light settings): 32 s (bands at 25 k-points) and 35 s (bands at 20 k-points) on 16 vCPUs (AMD EPYC).", "BoltzTraP2, band interpolation and Boltzmann transport (4 atoms, 4 bands, 264 irreducible k-points): 9 s on 4 vCPUs (Intel Xeon).", "BoltzTraP2, band interpolation and search for valleys (4 atoms, 4 bands, 264 irreducible k-points): 6 s on 4 vCPUs (Intel Xeon).", "Together these used 25 vCPU-minutes."]}}